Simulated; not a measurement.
{"formula": "Li3BaSb2", "space_group": "C2/m", "property": "spin–orbit splittings at the band edges", "method": {"name": "r²SCAN with spin–orbit coupling", "program": "dft", "known_error": "In our tests on 11 semiconductors with no atom heavier than tellurium, r²SCAN's split-off energies were typically 5% under the measured ones (in Carrier and Wei, arXiv:cond-mat/0403409), while its gaps are usually too narrow, and its spin splittings have had only one test against measurement (Sakano et al., arXiv:1205.3005)."}, "notes": ["The bands, and so the gap, were made self-consistent with spin–orbit coupling, with no atom moved.", "The crystal has an inversion, which with time reversal keeps every level twofold, so no band's spins are split.", "Coordinates of k are in the reciprocal axes of the conventional cell."], "caution": "The crystal's structure or ground state is in some doubt; see the notes after the results.", "structure": {"cell": {"a": 16.964, "b": 4.766, "c": 8.394, "beta": 114.83}, "sites": [["Li", "4i", 0.0267, 0, 0.3551], ["Li", "4i", 0.3134, 0, 0.5418], ["Li", "4i", 0.3934, 0, 0.3054], ["Ba", "4i", 0.1496, 0, 0.0809], ["Sb", "4i", 0.1806, 0, 0.6693], ["Sb", "4i", 0.4799, 0, 0.8181]], "relaxed_in": "r²SCAN+rVV10", "starting_structure": "a calculated one from the Alexandria database"}, "values": {"r²SCAN_gap_without_the_coupling_eV": 0.26, "r²SCAN_gap_with_the_coupling_eV": 0.21, "valence_top_at": "near k = (0.65, 0, −0.42)", "conduction_bottom_at": "zone-boundary point k = (0.5, 0.5, −0.5)", "valence_spin_splitting_meV": 0, "valence_spin_splitting_coefficient_α_eV_Å": 0, "conduction_spin_splitting_meV": 0, "conduction_spin_splitting_coefficient_α_eV_Å": 0}, "ground_state": {"method": "r²SCAN+rVV10", "program": "dft", "energy_above_hull_meV_per_atom": 18, "magnetic_order": "none"}, "notes_on_the_results": {"notes": ["Without the coupling, neither edge is a threefold level that lies clear of the other bands, so no split-off energy is given.", "The remaining notes are on the crystal's structure and ground state.", "In r²SCAN+rVV10, a gap as narrow as this crystal's is often half the real one, or less."]}, "run_times": {"this_property": ["r²SCAN single point, 2 runs (12 atoms): 5 s (36 k-points) and 20 s (135 k-points) on 4 vCPUs (AMD EPYC).", "r²SCAN single point with band energies, 2 runs (12 atoms, 80 k-points): 8 s (bands at 32 k-points) and 13 s (bands at 114 k-points) on 16 vCPUs (AMD EPYC).", "r²SCAN+SOC single point with band energies (12 atoms, 48 k-points, with a search for the band edges over many further k-points): 17 s on 16 vCPUs (AMD EPYC).", "Together these used 12 vCPU-minutes."]}}